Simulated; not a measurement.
{"formula": "NaAg2SnF8", "space_group": "P2/m", "property": "relaxed structure and formation energy", "method": {"name": "r²SCAN+rVV10", "program": "dft", "known_error": "On layered crystals in our tests, it missed measured formation enthalpies by 0.08 eV per atom and volumes by 1.9% on average; but in 131 F-rich crystals, r²SCAN+rVV10, mostly without a U, made every volume smaller than the measured one, by 6% on average. Its competing phases and elements may have used any of our builds. Put on one zero, their energies agreed within 0.13 meV per atom in nine of ten, but about one magnetic run in fifty ended in another state."}, "notes": ["The values with spin–orbit coupling rest on a further run, with no atom moved and the spins started along c. All the others leave it out.", "The hull is built from a list of measured and predicted phases of these elements, in the same method. Most of those were relaxed by a learned potential and then loosely by DFT, which in a few left the potential's cell as it was.", "In our tests the cohesive energies of 22 transition metals missed by 0.4 eV per atom on average, and a compound carries its elements' errors in proportion.", "A label such as F1 counts that element's sites, in the structure's order.", "The formation energy is relative to bcc Na, fcc Ag, grey Sn and F₂ molecules.", "Our list of phases has no other structure of this formula, so none was compared.", "Its gap is called direct or indirect in the zone of the magnetic cell, which is twice as large as the crystal's primitive cell and folds its bands.", "r²SCAN+rVV10 can choose the wrong magnetic order, or give one to a crystal that really has none."], "caution": "Some of these results are doubtful; see the notes after them.", "structure": {"cell": {"a": 4.796, "b": 7.002, "c": 5.258, "beta": 96.38}, "sites": [["Na", "1a", 0, 0, 0], ["Ag", "2l", 0.5, 0.2464, 0.5], ["Sn", "1b", 0, 0.5, 0], ["F", "2m", 0.3851, 0, 0.2637], ["F", "2n", 0.364, 0.5, 0.2301], ["F", "4o", 0.1212, 0.2929, 0.7858]], "relaxed_in": "r²SCAN+rVV10", "before_relaxation": {"source": "a calculated one from the Alexandria database", "space_group": "P2/m", "cell": {"a": 5.242, "b": 7.123, "c": 5.346, "beta": 95.34}, "sites": [["Na", "1a", 0, 0, 0], ["Ag", "2l", 0.5, 0.2456, 0.5], ["Sn", "1b", 0, 0.5, 0], ["F", "2m", 0.3088, 0, 0.3167], ["F", "2n", 0.2817, 0.5, 0.2953], ["F", "4o", 0.1809, 0.2945, 0.8354]]}}, "values": {"formation_energy_eV_per_atom": -2.179, "energy_above_hull_meV_per_atom": 51, "cohesive_energy_eV_per_atom": 3.68, "band_gap_eV": 0.55, "gap_is_direct": false, "least_direct_gap_eV": 0.57, "density_g_per_cm3": 4.82, "volume_Å3_per_atom": 14.62, "magnetic_order": "antiferromagnetic", "kind_of_order_is_decided_in_this_method": true, "net_moment_μB_per_formula_unit": 0.0, "formation_energy_with_spin_orbit_eV_per_atom": -2.177, "band_gap_with_spin_orbit_eV": 0.54, "dimensions_of_bonding": 3, "is_polar": false, "nearest_neighbours_Å": {"Sn–F": 1.96, "Ag–F": 2.16, "Na–F": 2.18}, "neighbours": {"Na": "6 F (2 at 2.18 and 4 at 2.44 Å)", "Ag": "6 F (2 at 2.16, 2 at 2.32 and 2 at 2.50 Å)", "Sn": "6 F (4 at 1.96 and 2 at 2.01 Å) [SnF₆ octahedron, angles 85 to 95°]", "F1": "2 Ag at 2.16 Å and 1 Na at 2.18 Å", "F2": "1 Sn at 2.01 Å and 2 Ag at 2.32 Å", "F3": "1 Sn at 1.96 Å, 1 Na at 2.44 Å and 1 Ag at 2.50 Å"}, "shortest_distances_of_other_pairs_Å": {"Ag–Ag": 3.45, "Na–Sn": 3.5, "Na–Ag": 3.77, "Ag–Sn": 3.8}, "lowest_mixture_of_other_formulas": [{"formula": "Ag2SnF6", "space_group": "C2/m", "share_of_atoms": 0.375, "formation_energy_eV_per_atom": -2.081, "structure_is_from": "our own calculations"}, {"formula": "Na2SnF6", "space_group": "P4_2/mnm", "share_of_atoms": 0.375, "formation_energy_eV_per_atom": -2.97, "structure_is_from": "the Materials Project"}, {"formula": "AgF2", "space_group": "Pbca", "share_of_atoms": 0.25, "formation_energy_eV_per_atom": -1.343, "structure_is_from": "the Materials Project"}], "energy_above_that_mixture_meV_per_atom": 51}, "notes_on_the_results": {"notes": ["DFT reaches this structure both by itself and after a learned potential has taken the relaxation's first steps. No distortion of lower symmetry was looked for, except any that an order of spins or orbitals brings, so the crystal may be unstable against one.", "The crystal's relaxation moved far from the starting structure.", "Through its 6 F, Na shares edges with 2 Sn, and corners with 8 Ag. Through its 6 F, Ag shares edges with 2 Ag, and corners with 4 Na and 4 Sn. Through its 6 F, Sn shares edges with 2 Na, and corners with 8 Ag.", "Where a spin is spread over several atoms, as here, the gap in r²SCAN+rVV10 was typically about half of HSE06's in our tests."]}, "run_times": {"relaxation_and_ground_state": ["The learned potential PET-MAD, first guess at the structure, which DFT may not use (12 atoms): 16 s on 4 vCPUs (AMD EPYC).", "r²SCAN+rVV10 single point, 3 runs (12 atoms): from 16 s (108 k-points, light settings) to 36 s (60 k-points, spin-polarised) on 4 vCPUs (Intel Xeon), summing to 85 s.", "r²SCAN+rVV10 single point, 33 runs (spin-polarised): from 6 s (12 atoms, 120 k-points, light settings) to 40 s (12 atoms, 256 k-points) on 16 vCPUs (Intel Xeon), summing to 6.9 min.", "r²SCAN+rVV10 relaxation, 10 runs (spin-polarised): from 10 s (12 atoms, 108 k-points, 2 steps) to 88 s (24 atoms, 54 k-points, 12 steps) on 16 vCPUs (Intel Xeon), summing to 5.3 min.", "r²SCAN+rVV10 single point with band energies, 3 runs (24 atoms, spin-polarised): from 16 s (36 k-points, bands at 16 k-points) to 55 s (128 k-points, bands at 119 k-points) on 16 vCPUs (Intel Xeon), summing to 1.7 min.", "r²SCAN+rVV10+SOC single point with band energies (24 atoms, 36 k-points, bands at 16 k-points): 69 s on 16 vCPUs (Intel Xeon).", "Together these used 4.1 vCPU-hours."]}}